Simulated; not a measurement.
{"formula": "SrCa2", "space_group": "Cmcm", "property": "electric field gradients and quadrupole couplings", "method": {"name": "r²SCAN", "program": "dft", "known_error": "In our tests on 74 crystals, 83 quadrupole couplings of various elements lay typically 10% from the measured ones, and within 25% four times in five, though small ones can be far off."}, "notes": ["The gradients are for atoms at rest. Vzz is the tensor's principal value of largest size. A coupling is the size of eQVzz/h, for the isotope's tabulated quadrupole moment Q (Stone, IAEA, INDC(NDS)-0833, 2021). A site's number counts its element's sites in the structure's order."], "caution": "Some of these results are doubtful; see the notes after them.", "values": {"sites": {"Sr": {"Vzz_1e21_V_per_m2": 1.36, "asymmetry": 0.85, "isotope": "87Sr", "quadrupole_coupling_size_MHz": 10.0, "highest_NQR_line_MHz": 1.57}, "Ca1": {"Vzz_1e21_V_per_m2": -0.3, "asymmetry": 0.41, "Vzz_axis": "along c", "isotope": "43Ca", "quadrupole_coupling_size_MHz": 0.299, "highest_NQR_line_MHz": 0.063}, "Ca2": {"Vzz_1e21_V_per_m2": -0.37, "asymmetry": 0.7, "Vzz_axis": "along c", "isotope": "43Ca", "quadrupole_coupling_size_MHz": 0.363, "highest_NQR_line_MHz": 0.074}}}, "structure": {"cell": {"a": 4.064, "b": 21.08, "c": 6.629}, "sites": [["Sr", "4c", 0, 0.1103, 0.25], ["Ca", "4c", 0, 0.4435, 0.25], ["Ca", "4c", 0, 0.779, 0.25]], "relaxed_in": "r²SCAN", "starting_structure": "a calculated one from the Alexandria database"}, "ground_state": {"method": "r²SCAN", "program": "dft", "energy_above_hull_meV_per_atom": 0, "magnetic_order": "none", "kind_of_order_is_decided_in_this_method": false}, "notes_on_the_results": {"notes": ["At Sr, a coarser mesh of k-points may change the gradient by up to a quarter, or by 0.04 × 10²¹ V/m² where it is small.", "Where the asymmetry is near 1, Vzz's sign and axis say little.", "The remaining notes are on the crystal's structure and ground state.", "No moments are counted, by the atomic spheres and the net moment, but the run that gives the ground state's energy is spin-polarised, which the real crystal may not be. Its spin density's absolute value adds up to 0.57 μB per atom. Other results here may be for a state without spin. A rougher run with a net moment of 1 μB held in the primitive cell lay 18.3 meV per atom lower, so a state with moments probably lies lower."]}, "run_times": {"this_property": ["r²SCAN single point with electric field gradients, 2 runs (6 atoms): 4 s (864 k-points) and 6 s (1,440 k-points) on 16 vCPUs (AMD EPYC)."]}}